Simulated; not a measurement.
{"formula": "Ba5Gd8Zn4O21", "space_group": "I4/m", "property": "phonon spectrum", "method": {"name": "harmonic phonons by finite displacements in r²SCAN", "program": "The DFT code for the forces and phonopy 4.13 for the interpolation, with our own scripts for the force constants and sums", "known_error": "In our tests of r²SCAN on magnetic insulators, mostly with a U, the highest optical frequency at Γ, without any longitudinal shift, was typically 1% from the measured one and at worst 35% (17 crystals), and the entropy, which lacks the spins' part, up to 22% too low (4)."}, "notes": ["The force constants are from frozen waves at 6 distinct wavevectors, on a superlattice that is at least 11 Å across.", "Its magnetic state has less symmetry than its space group, as has any distortion that comes with it, which can split modes, and where it makes two kinds of one named point, the softer is listed.", "The LO–TO splitting is from Born charges and ε∞ found by perturbation theory with PBEsol, on the crystal as relaxed in PBEsol, so the longitudinal modes and the highest frequency are less sure than the rest.", "The optical frequencies at Γ are without the shift of the longitudinal modes.", "The sums over the modes are given whether or not the crystal survives to each temperature, and leave out anharmonicity, thermal expansion and the spins' part.", "An instability between the calculated wavevectors could be missed, as could a weak one to a uniform strain.", "The Debye temperature is that of a Debye spectrum with the same mean frequency, and can lie far from the usual one, which rests on the sound waves.", "The dispersion's lines are in the reciprocal axes of the conventional cell, and run from Γ up to the wave that doubles the primitive cell. A point with * is interpolated, which is least sure for the lowest branches, and can make a real mode imaginary. At ζ = 0 the longitudinal modes have their shift for that direction. The moments make some equivalent directions unlike. Each line is only one of those, and its indices don't say which. Only the lowest and the highest modes are listed, and … stands for the rest.", "Wavevectors q are in the reciprocal axes of the conventional cell. After ≡ comes the shortest equivalent one.", "The remaining notes are on the crystal's structure and ground state.", "The gap in r²SCAN is typically 20 to 30% too narrow, by our tests.", "r²SCAN can choose the wrong magnetic order, or give one to a crystal that really has none."], "caution": "The crystal's structure or ground state is in some doubt; see the notes after the results.", "values": {"has_imaginary_modes": false, "highest_frequency_cm-1": 596, "optical_frequencies_at_gamma_cm-1": [62, 65, 73, 73, 75, 78, 78, 82, 87, 88, 88, 92, 93, 93, 98, 99, 99, 100, 112, 112, 112, 118, 120, 121, 129, 133, 133, 134, 135, 138, 142, 145, 145, 150, 153, 153, 161, 163, 169, 169, 172, 176, 176, 183, 183, 187, 188, 188, 199, 210, 210, 222, 222, 223, 223, 231, 234, 234, 236, 238, 257, 263, 270, 270, 278, 278, 282, 287, 289, 289, 292, 299, 306, 309, 312, 312, 320, 326, 334, 339, 339, 346, 346, 357, 375, 383, 383, 396, 413, 416, 416, 421, 440, 448, 449, 449, 455, 455, 457, 481, 483, 498, 498, 524, 551, 560, 560, 561, 579, 584, 584], "highest_longitudinal_frequency_at_gamma_cm-1": 586, "frequencies_at_zone_boundary_cm-1": {"q = (1/2, 1/2, 0)": [35, 41, 44, 53, 71, 75, 75, 76, 79, 81, 84, 84, 85, 86, 87, 90, 93, 95, 98, 100, 104, 105, 109, 116, 118, 120, 122, 125, 126, 129, 134, 134, 137, 140, 145, 149, 150, 153, 155, 158, 161, 168, 168, 172, 176, 177, 178, 186, 190, 191, 193, 200, 210, 212, 215, 217, 221, 226, 231, 233, 240, 244, 254, 259, 259, 260, 277, 280, 280, 283, 283, 287, 289, 294, 297, 314, 317, 320, 324, 329, 335, 340, 341, 345, 349, 356, 367, 372, 384, 397, 411, 417, 418, 418, 429, 443, 447, 454, 455, 456, 458, 480, 481, 486, 519, 525, 532, 547, 552, 560, 570, 572, 589, 589], "q = (0, 0, 1) ≡ (1, 0, 0)": [51, 51, 54, 58, 60, 60, 60, 65, 77, 83, 83, 83, 88, 88, 93, 93, 94, 95, 98, 109, 110, 110, 113, 118, 121, 122, 122, 125, 128, 128, 130, 134, 139, 139, 143, 145, 145, 145, 147, 151, 160, 160, 165, 176, 176, 178, 178, 179, 192, 193, 198, 208, 208, 211, 215, 222, 225, 225, 231, 238, 238, 242, 247, 247, 252, 267, 268, 281, 281, 285, 286, 287, 293, 293, 303, 312, 313, 319, 319, 335, 336, 336, 345, 355, 355, 355, 361, 369, 401, 401, 401, 408, 417, 417, 440, 441, 441, 450, 450, 453, 455, 483, 486, 492, 522, 522, 535, 551, 551, 555, 572, 578, 578, 596], "q = (1/2, 0, 1/2)": [63, 63, 68, 70, 71, 76, 77, 77, 79, 80, 81, 82, 87, 92, 94, 96, 97, 99, 103, 104, 106, 109, 115, 115, 120, 121, 129, 132, 133, 137, 138, 144, 148, 149, 153, 159, 160, 162, 163, 168, 169, 172, 174, 182, 182, 186, 196, 210, 214, 215, 215, 217, 217, 218, 219, 231, 233, 234, 242, 243, 249, 254, 258, 264, 269, 273, 274, 285, 286, 294, 296, 305, 316, 323, 331, 336, 338, 345, 348, 355, 362, 363, 367, 370, 371, 372, 382, 383, 386, 392, 394, 403, 406, 411, 424, 431, 433, 436, 460, 464, 473, 474, 483, 508, 514, 519, 522, 537, 542, 548, 551, 558, 562, 574]}, "dispersion_cm-1": {"(ζ, 0, 0)": {"ζ = 0": [0, 0, 0, 62, 65, 73, 73, 75, 78, 80, 82, 87, 88, 89, 92, 93, 94, 98, "…", 561, 562, 579, 584, 586], "ζ = 1/2*": [27, 32, 55, 61, 64, 65, 69, 77, 77, 79, 83, 84, 84, 87, 88, "…", 558, 570, 577, 582, 593], "ζ = 1": [51, 51, 54, 58, 60, 60, 60, 65, 77, 83, 83, 83, 88, 88, 93, 93, 94, 95, 98, 109, "…", 551, 555, 572, 578, 578, 596]}, "(ζ, ζ, 0)": {"ζ = 0": [0, 0, 0, 62, 65, 73, 73, 75, 78, 80, 82, 87, 88, 89, 92, 93, 94, 98, "…", 561, 562, 579, 584, 586], "ζ = 1/4*": [19, 25, 44, 55, 64, 72, 73, 74, 80, 81, 81, 88, 88, 89, 89, "…", 561, 568, 575, 587, 588], "ζ = 1/2": [35, 41, 44, 53, 71, 75, 75, 76, 79, 81, 84, 85, 85, 86, 87, "…", 561, 570, 572, 589, 589]}, "(0, 0, ζ)": {"ζ = 0": [0, 0, 0, 62, 65, 73, 73, 78, 78, 78, 82, 87, 88, 88, 92, 93, 93, 98, 99, 99, 105, 112, 112, "…", 560, 560, 561, 579, 584, 584], "ζ = 1/2*": [61, 61, 68, 68, 68, 75, 76, 78, 78, 79, 85, 85, 88, 90, 95, 96, 96, 102, 102, 106, 106, 106, "…", 542, 547, 547, 562, 562, 574], "ζ = 1": [51, 51, 54, 58, 60, 60, 60, 65, 77, 83, 83, 83, 88, 88, 93, 93, 94, 95, 98, 109, "…", 551, 555, 572, 578, 578, 596]}}, "density_of_states": {"bin_width_cm-1": 40, "percent_of_modes": [0, 8, 14, 12, 9, 10, 6, 7, 7, 6, 6, 5, 3, 5, 3]}, "mean_frequency_cm-1": 260, "mean_frequency_by_element_cm-1": {"Ba": 98, "Gd": 145, "Zn": 189, "O": 355}, "debye_temperature_of_the_mean_frequency_K": 498, "widest_gap_cm-1": 0, "zero_point_energy_meV_per_atom": 48.3, "vibrational_free_energy_meV_per_atom": {"50 K": 48, "100 K": 45, "200 K": 32, "298 K": 9, "600 K": -100, "1000 K": -302}, "vibrational_entropy_J_per_K_mol_atoms": {"50 K": 2.3, "100 K": 7.7, "200 K": 18.0, "298 K": 26.0, "600 K": 42.0, "1000 K": 54.4}, "isochoric_heat_capacity_J_per_K_mol_atoms": {"50 K": 4.9, "100 K": 11.2, "200 K": 18.4, "298 K": 21.4, "600 K": 23.9, "1000 K": 24.6}, "isochoric_specific_heat_at_298_K_J_per_g_K": 0.319, "mean_on_site_force_constant_N_per_m": {"Ba": 93, "Gd": 238, "Zn": 164, "O": 133}, "rms_displacement_along_one_axis_at_298_K_Å": {"Ba": 0.088, "Gd": 0.065, "Zn": 0.076, "O": 0.088}, "rms_displacement_along_one_axis_at_0_K_Å": {"Ba": 0.038, "Gd": 0.03, "Zn": 0.04, "O": 0.06}, "rms_displacement_by_axis_at_298_K_Å": {"Ba": {"c": 0.087, "perpendicular to c": 0.089}, "Gd": {"c": 0.065, "perpendicular to c": 0.065}, "Zn": {"c": 0.077, "perpendicular to c": 0.075}, "O": {"c": 0.089, "perpendicular to c": 0.088}}}, "structure": {"cell": {"a": 13.901, "c": 5.763}, "sites": [["Ba", "2a", 0, 0, 0], ["Ba", "8h", 0.1383, 0.4663, 0], ["Gd", "8h", 0.167, 0.7525, 0], ["Gd", "8h", 0.3566, 0.5886, 0], ["Zn", "8h", 0.041, 0.2525, 0], ["O", "2b", 0, 0, 0.5], ["O", "8h", 0.0342, 0.6268, 0], ["O", "16i", 0.0465, 0.8214, 0.2474], ["O", "16i", 0.1467, 0.2599, 0.2446]], "relaxed_in": "r²SCAN", "starting_structure": "a measured one from the Crystallography Open Database"}, "ground_state": {"method": "r²SCAN", "program": "dft", "energy_above_hull_meV_per_atom": 0, "magnetic_order": "antiferromagnetic", "kind_of_order_is_decided_in_this_method": false}, "notes_on_the_results": {"notes": ["The zone's boundary is listed only where a wave doubles the cell. The softest mode there has 57% of its kinetic energy on Gd, 17% on Ba, 16% on O and 10% on Zn, and moves the atoms mostly along c.", "The spectrum has no gap wider than 6 cm⁻¹.", "The forces are those of its calculated antiferromagnetic order at 0 K.", "The remaining notes are on the crystal's structure and ground state.", "The magnetic order is undecided, since the lowest states are too close to rank with confidence."]}, "run_times": {"this_property": ["r²SCAN single point, 295 runs (spin-polarised): from 28 s (38 atoms, 24 k-points) to 5.5 min (76 atoms, 12 k-points) on 16 vCPUs, summing to 10 h.", "PBEsol single point, 2 runs (38 atoms, spin-polarised): 14 s (24 k-points) and 53 s (81 k-points) on 16 vCPUs.", "PBEsol relaxation (38 atoms, 24 k-points, spin-polarised, 6 steps): 52 s on 16 vCPUs (Intel Xeon).", "PBEsol single point with band energies, 2 runs (38 atoms, 81 k-points, spin-polarised): 58 s (bands at 26 k-points) and 3.9 min (bands at 66 k-points) on 16 vCPUs.", "PBEsol DFPT permittivity and Born charges with their ground state (38 atoms, 30 k-points, further k-points of its own for the field's response, spin-polarised): 5.7 min on 16 vCPUs (Intel Xeon).", "phonopy, phonon spectrum and thermal properties from given force constants (38 atoms): 45 s on 4 vCPUs (Intel Xeon).", "phonopy, phonon density of states from given force constants (38 atoms): 13 s on 4 vCPUs (Intel Xeon).", "phonopy, phonon dispersion from given force constants (38 atoms): 2 s on 4 vCPUs (Intel Xeon).", "Together these used 164 vCPU-hours."]}}